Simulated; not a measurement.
{"step": "N• + H₂ → N–H + H", "site": "a dangling bond on N, backed by two Si", "place": "4.7 Å into the amorphous Si₂N₂O from interface 2, Si(001) under Si₂N₂O", "stack": "Si₂N₂O on Si(001)", "series": ["the step X• + H₂ → X–H + H (X is the site's own atom), at the dangling bonds in a stack of Si₂N₂O on Si(001)"], "model": "The clean cell has 244 atoms and is 11.5 × 11.5 Å in the plane. It repeats 18 Å of Si and 10 Å of amorphous Si₂N₂O, with no vacuum. In the plane the Si has r²SCAN's lattice constant (a = 5.444 Å). The film is one small, fully bonded network of about 2.9 g/cm³, which stands in for the glass. The channel's atoms with one, two and three bonds to O or N number 2, 6 and 1 at interface 1, and 2, 6 and 1 at interface 2. The cell is one of 48 networks that were annealed by switching bonds under a model of springs, with eight H atoms on chosen sorts of site. The learned potential PET-MAD relaxed the lowest, and r²SCAN chose among eight for a low energy, a clean gap, a small field in the channel and a usual density. The first choice broke bonds as it aged, and this is a later one. The cell was aged until 47 anneals and pushes with PET-MAD proposed nothing that r²SCAN put 0.01 eV lower. r²SCAN then relaxed its atoms and its period. A real interface has many local structures, and this is only one.", "method": "Plane-wave PAW DFT in our DFT code, with waves that fade out about a cutoff of 510 eV and end at 561, the one k-point (¼, ¼, ¼) and 0.01 eV of Gaussian smearing. A model of springs sketched routes for this step, with its possible partners and the sides from which they meet. A learned potential followed those, and proposed 2 routes. The meta-GGA r²SCAN took a single point at each one's top, and relaxed the ends of each, with all atoms free in a fixed lattice. It ran a climbing-image nudged elastic band of five inner images on 2 of them, and the one with about the lowest top is given, with a preference for the named bonds and for low ends. The screened hybrid HSE06 then relaxed that route's ends and band again. The values in the double range-separated hybrid HISS and the long-range corrected hybrid LC-ωPBE are single points on HSE06's structures. The values in r²SCAN+rVV10 and the GGA RPBE are single points on r²SCAN's structures. The periodic images of each stage's fitted dipole are removed by this study's own model of layered dielectrics. Every functional's start, top and end were solved with a search for lower electronic states. This is one step at one site of one model, and another mechanism can be lower. The energies have no vibrations, tunnelling or temperature.", "known_errors": "Against 10 measured activation energies of H₂'s reaction with dangling bonds and of the H's loss, with zero-point terms, HSE06 was 0.35 eV off on average (16% of their size). That missed our marks, but beat predicting no change between like cases. The others' mean misses were: HISS 0.36 eV (17%), r²SCAN 0.39 eV (18%). At the Si and Ge of a channel, its barriers counted from H₂ in the gas were on average 0.33 eV too low (21%), and its energies to free an H atom 0.48 eV too high (18%). Some of the measured barriers count from H₂ dissolved in the oxide, which could move that first error by 0.1 eV (6%) either way. Those are all in Si, SiGe, SiC or SiO₂, and no other material's, passivant's or step's energy was checked. In 162 cases drawn at random, a wider search from another seed found a top over 0.1 eV lower in r²SCAN for 11, by up to 1.05 eV (65% of its barrier). In 124 cases, VASP's r²SCAN barrier on the same structures differed by 0.01 eV on average (0.9%). A site alone was relaxed once from the clean stack's structure, with no search for lower forms. ", "notes": ["In HSE06 and r²SCAN the H that is given off ends bonded to Si197, and not as a free atom.", "An H lies between its bonds at only one of HSE06's and r²SCAN's tops. So r²SCAN's zero-point terms may not suit the hybrids' barriers, and neither the hybrids' rates nor an isotope ratio is given.", "In HSE06, HISS, r²SCAN, r²SCAN+rVV10 and RPBE the start has a hole in the stack's own bands, or on atoms further from the site. Its energy then may depend on this thin cell, so no barrier or reaction energy uses it.", "In LC-ωPBE the start has spin or a change of bonds elsewhere in the stack. Its energy then depends on this thin cell, so no barrier or reaction energy uses it.", "In RPBE the top has a hole in the stack's own bands, or on atoms further from the site. Its energy then may depend on this thin cell, so no barrier or reaction energy uses it."], "conventions": "The reaction energy is the end's less the start's. Each is this route's own local minimum, with the reactants or the products side by side, and their lowest form can lie well under it. Atoms keep their numbers in the clean stack, but for added ones and the site's own H, which follow those, and z runs across the layers. Each near atom is given in one periodic image, so a bond may cross the cell's edge. An IAO charge is an atom's charge in our DFT code's intrinsic atomic orbitals.", "bonds_in_HSE06": {"broken": ["H245–H246"], "formed": ["N167–H245", "Si197–H246"]}, "reverse_barrier_eV": {"HSE06": 1.17, "HISS": 1.08, "LC-ωPBE": 1.16, "r²SCAN": 1.02, "r²SCAN+rVV10": 1.02}, "eV over the neutral dangling bond alone and H₂ in the gas": {"top": {"HSE06": 0.8, "HISS": 0.76, "LC-ωPBE": 0.84}, "end": {"HSE06": -0.38, "HISS": -0.32, "LC-ωPBE": -0.32}}, "eV over the neutral passivated site alone and a free H atom": {"top": {"HSE06": 1.39, "HISS": 1.43, "LC-ωPBE": 1.53, "r²SCAN": 1.02, "r²SCAN+rVV10": 0.95}, "end": {"HSE06": 0.22, "HISS": 0.35, "LC-ωPBE": 0.37, "r²SCAN": 0.0, "r²SCAN+rVV10": -0.06, "RPBE": 0.15}}, "reaction_energy_between_the_separated_parts_eV": {"HSE06": -0.6, "HISS": -0.67, "LC-ωPBE": -0.69}, "paths": {"HSE06": {"distance_along_it_angstrom": [0.0, 1.06, 2.33, 3.44, 4.24, 5.95, 7.5], "uncorrected_energy_eV": [0.0, 0.0, 0.29, -0.72, -0.62, -0.78, -0.88], "lengths_angstrom": {"N167–H245": [2.7, 1.98, 1.74, 1.01, 1.02, 1.01, 1.01], "Si197–H246": [4.41, 4.9, 4.22, 4.61, 3.93, 2.79, 1.72], "H245–H246": [0.74, 0.75, 0.75, 1.82, 1.57, 2.25, 3.39]}}, "r²SCAN": {"distance_along_it_angstrom": [0.0, 1.09, 2.03, 2.71, 3.85, 5.04, 6.23], "uncorrected_energy_eV": [0.0, 0.13, 0.4, -0.34, -0.37, -0.52, -0.62], "lengths_angstrom": {"N167–H245": [2.71, 2.02, 1.39, 1.02, 1.02, 1.01, 1.01], "Si197–H246": [4.46, 4.42, 4.13, 4.1, 3.22, 2.54, 1.68], "H245–H246": [0.74, 0.74, 0.86, 1.63, 1.79, 2.45, 3.33]}}}, "hydrogen's_vibrations_in_r²SCAN": {"moving_atoms_with_all_others_held": ["H245", "H246"], "harmonic_modes_per_cm": {"start": [370, 578, 634, 713, 752, 4329], "top": ["969i", 294, 649, 961, 1133, 2283], "end": [476, 498, 705, 988, 1243, 3447], "H₂ in the gas": [4437]}, "zero_point_energy_to_add_eV": {"barrier": {"H": -0.127, "D": -0.09}, "top_over_H₂_in_the_gas": {"H": 0.05, "D": 0.04}, "reverse_barrier": {"H": -0.126, "D": -0.089}, "reaction_energy": {"H": -0.001, "D": -0.001}}}, "rates": {"about": "Estimates as (kT/h) exp(−barrier/kT), with any zero-point term above, and with no entropy or tunnelling. They are for atoms that already lie as at that end, so the supply of a reactant isn't in them. A barrier under 0.15 eV has none, nor has a path with no top between its ends, or an end that is held or that lies over a dip. The isotope ratio is from the harmonic partition functions of the modes above. An error of 0.1 eV is a factor of 18 at 125 °C, and of 6 at 400 °C.", "reverse at 125 °C": {"log10_per_second": {"r²SCAN": 1.6, "r²SCAN+rVV10": 1.6}, "spread_in_decades": 0.0}, "reverse at 400 °C": {"log10_per_second": {"r²SCAN": 6.5, "r²SCAN+rVV10": 6.5}, "spread_in_decades": 0.0}}, "electrons_in_HSE06": {"gap of Si, eV": 1.13, "start": {"iao_charges": {"H245": -0.08, "H246": 0.05, "N167": -1.18}, "hirshfeld_spins": {"Si15": 0.02, "Si84": 0.02, "Si28": 0.01, "Si108": 0.01}}, "top": {"iao_charges": {"H245": 0.05, "H246": -0.03, "N167": -0.79}, "hirshfeld_spins": {"N167": 0.66}, "localised orbitals over the valence edge of Si": [{"eV": 0.35, "spin": "down", "filling": 0.0, "largest_shares": {"N167": 0.59}}]}, "end": {"iao_charges": {"H245": 0.33, "H246": 0.0, "N167": -1.03}, "hirshfeld_spins": {"H246": 0.34, "N148": 0.2, "Si197": 0.12, "N145": 0.06}, "localised orbitals over the valence edge of Si": [{"eV": 1.15, "spin": "down", "filling": 0.0, "largest_shares": {"H246": 0.43, "N148": 0.18}}]}}, "ends_in_HSE06": {"start": [{"atom": "H245", "bonds_angstrom": {"H246": 0.745}}, {"atom": "H246", "bonds_angstrom": {"H245": 0.745}}, {"atom": "N167", "bonds_angstrom": {"Si179": 1.619, "Si219": 1.649}, "bond_angles_degrees": [111.9]}], "end": [{"atom": "H245", "bonds_angstrom": {"N167": 1.009}}, {"atom": "H246", "bonds_angstrom": {"Si197": 1.718}}, {"atom": "N167", "bonds_angstrom": {"H245": 1.009, "Si179": 1.686, "Si219": 1.719}, "bond_angles_degrees": [112.3, 120.0, 120.9]}]}, "near_atoms_in_HSE06_angstrom": {"start": {"H246": [-0.46, -0.21, -0.22], "H245": [-0.37, 0.48, -0.5], "H178": [1.42, 0.54, -1.27], "O241": [0.11, 0.6, 2.1], "N167": [-1.21, -1.99, 0.22], "Si204": [0.07, 2.05, 1.39], "O230": [1.49, 2.09, 0.62], "N125": [-1.08, 2.52, 0.27], "Si177": [2.06, -0.71, -1.63], "O220": [-0.71, -0.96, -2.48], "N145": [1.68, -2.2, -0.83], "Si179": [-2.49, -1.4, 1.01], "N143": [-2.93, 0.32, 1.16], "Si212": [-2.67, 1.98, 0.73], "O231": [-0.19, 2.49, -2.41], "N163": [3.43, 0.37, 1.77], "Si219": [-1.32, -3.61, -0.02], "O224": [3.68, -0.51, -1.54], "N164": [-2.31, -1.89, 2.72], "Si187": [-1.01, -2.98, 2.73], "Si197": [2.72, -3.25, 0.12], "N171": [-1.03, -4.23, 1.56], "N122": [-0.4, -4.38, -1.27], "Si217": [3.33, -0.55, 3.2], "Si200": [1.82, -2.99, 3.09], "N127": [2.11, -3.95, 1.63], "O228": [-2.8, -3.89, -0.59], "N148": [4.34, -2.58, -0.07], "N132": [3.36, -2.24, 3.08]}, "top, those over 0.1 Å from the start": {"H246": [0.0, 0.0, 0.0], "H245": [-0.36, -0.65, -0.09], "N167": [-1.48, -1.99, -0.04], "N125": [-1.07, 2.42, 0.22], "Si179": [-2.65, -1.39, 1.03], "N171": [-0.92, -4.12, 1.56], "O228": [-2.83, -3.91, -0.45]}, "end, those over 0.1 Å from the start": {"H246": [2.85, -1.7, 1.02], "H245": [-0.41, -1.45, 0.11], "H178": [1.26, 0.47, -1.19], "O241": [0.1, 0.49, 2.01], "N167": [-1.28, -1.96, 0.13], "N125": [-1.06, 2.39, 0.21], "N145": [1.55, -2.21, -0.84], "O224": [3.59, -0.52, -1.49], "Si197": [2.64, -3.19, 0.19], "O228": [-2.83, -3.83, -0.52]}}, "other_routes_in_r²SCAN": ["Its top lies 0.00 eV over the given one's."], "run_times": ["r²SCAN relaxation in our DFT code (244 atoms): 43 s on 16 vCPUs (AMD EPYC).", "r²SCAN single point with a search for lower states in our DFT code, 5 runs (243 to 245 atoms): 87 to 1,986 s each on 16 vCPUs (AMD EPYC, AMD EPYC 9755, Intel Xeon).", "sketches of the reaction's routes from a model of springs: 3 s on 2 vCPUs (AMD EPYC).", "searches for saddles and their ends with a learned potential, and not DFT (245 atoms): 51 s on one shared H100.", "r²SCAN single point in our DFT code, 2 runs (245 atoms): 87 to 113 s each on 16 vCPUs (AMD EPYC).", "r²SCAN relaxation of a reaction's end in our DFT code, 5 runs (243 to 245 atoms): 199 to 728 s each on 16 vCPUs (AMD EPYC, Intel Xeon Platinum 8488C).", "r²SCAN elastic band in our DFT code, 2 runs (245 atoms): 3,221 to 3,492 s each on 16 vCPUs (AMD EPYC).", "HSE06 relaxation in our DFT code (244 atoms): 251 s on 16 vCPUs (AMD EPYC).", "HSE06 single point with a search for lower states in our DFT code (244 atoms): 364 s on 32 vCPUs (AMD EPYC).", "HSE06 relaxation of a reaction's end in our DFT code, 2 runs (245 atoms): 876 to 1,233 s each on 16 vCPUs (AMD EPYC, AMD EPYC 9755).", "HSE06 elastic band in our DFT code (245 atoms): 22,241 s on 32 vCPUs (Intel Xeon).", "HSE06 single point with a search for lower states in our DFT code, 4 runs (243 to 245 atoms): 32 to 48 s each on one H100.", "HSE06 relaxation of a reaction's end in our DFT code (243 atoms): 26 s on one H100.", "HISS single point with a search for lower states in our DFT code, 4 runs (243 to 245 atoms): 44 to 86 s each on one H100.", "HISS single point with a search for lower states in our DFT code (244 atoms): 365 s on 32 vCPUs (AMD EPYC).", "RPBE single point with a search for lower states in our DFT code, 5 runs (243 to 245 atoms): 56 to 611 s each on 16 vCPUs (AMD EPYC, AMD EPYC 9755, Intel Xeon, Intel Xeon 6975P-C).", "r²SCAN+rVV10 single point with a search for lower states in our DFT code, 5 runs (243 to 245 atoms): 101 to 1,289 s each on 16 vCPUs (AMD EPYC, AMD EPYC 9755, Intel Xeon, Intel Xeon 6975P-C).", "LC-ωPBE single point with a search for lower states in our DFT code, 4 runs (243 to 245 atoms): 60 to 142 s each on one H100.", "LC-ωPBE single point with a search for lower states in our DFT code (244 atoms): 57 s on one H200.", "r²SCAN displacements of hydrogen in our DFT code, 3 runs (245 atoms): 827 to 1,928 s each on 16 vCPUs (AMD EPYC, AMD EPYC 9755, Intel Xeon)."]}